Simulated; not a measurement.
{"formula": "Ca2Pt2ZnSn3", "space_group": "Cm", "property": "Mössbauer parameters", "of": {"nucleus": "119Sn"}, "method": {"name": "r²SCAN", "program": "dft", "known_error": "In our tests its isomer shifts missed 27 measured ones by 0.12 mm/s on average, and its splittings were typically a quarter off, and too large for tin(II)."}, "notes": ["The parameters are for atoms at rest. Velocities are for the γ ray of 23.87 keV. The splitting has the sign of eQVzz, for the excited level's tabulated quadrupole moment Q of −132 mb (Stone, IAEA, INDC(NDS)-0833, 2021). A site's number counts its element's sites in the structure's order.", "The isomer shift is against CaSnO₃ or SnO₂, from the density at the nucleus by a straight line that is fitted to the measured shifts of 27 sites. How well it ranks similar crystals hasn't been tested.", "Spin–orbit coupling is left out, which can move the gradients at and beside Pt and Sn. In our tests it moved some heavy elements' by next to nothing, and Bi's in Bi₂Se₃ by over half.", "Where the asymmetry is near 1, the signs and Vzz's axis say little."], "values": {"sites": {"Sn1": {"isomer_shift_mm_per_s": 1.9, "quadrupole_splitting_mm_per_s": -0.94, "Vzz_1e21_V_per_m2": 11.2, "asymmetry": 0.26, "Vzz_axis": "along a"}, "Sn2": {"isomer_shift_mm_per_s": 1.81, "quadrupole_splitting_mm_per_s": 0.37, "Vzz_1e21_V_per_m2": -3.97, "asymmetry": 0.88, "Vzz_axis": "along b"}, "Sn3": {"isomer_shift_mm_per_s": 1.82, "quadrupole_splitting_mm_per_s": -1.1, "Vzz_1e21_V_per_m2": 13.2, "asymmetry": 0.04, "Vzz_axis": "along a"}}, "mean_isomer_shift_mm_per_s": 1.84}, "structure": {"cell": {"a": 10.742, "b": 4.397, "c": 7.369, "beta": 90.26}, "sites": [["Ca", "2a", 0, 0, 0], ["Ca", "2a", 0.1432, 0, 0.4733], ["Pt", "2a", 0.2771, 0, 0.9972], ["Pt", "2a", 0.8572, 0, 0.4946], ["Zn", "2a", 0.7217, 0, 0.1906], ["Sn", "2a", 0.429, 0, 0.6981], ["Sn", "2a", 0.4301, 0, 0.2898], ["Sn", "2a", 0.7071, 0, 0.7992]], "relaxed_in": "r²SCAN", "starting_structure": "a calculated one from the Open Quantum Materials Database"}, "ground_state": {"method": "r²SCAN", "program": "dft", "energy_above_hull_meV_per_atom": 12, "magnetic_order": "none"}, "notes_on_the_results": {"notes": ["By Löwdin's projections, Sn1's valence shell holds 1.43 s and 2.84 p electrons, of which the p orbital along the axis of Vzz holds 0.84 electrons, and the two across it 1.00 each on average; Sn2's valence shell holds 1.44 s and 3.12 p electrons, of which the p orbital along the axis of Vzz holds 1.08 electrons, and the two across it 1.02 each on average; Sn3's valence shell holds 1.45 s and 2.98 p electrons, of which the p orbital along the axis of Vzz holds 0.85 electrons, and the two across it 1.07 each on average. These counts move charge from anions to cations, so they compare only between sites with like neighbours, and to about 0.03 electron. In our tests such counts followed large changes of a gradient, but not always those of about 10%. In a few test crystals an s electron was worth about +3.6 mm/s of shift, and a p electron −0.4."]}, "run_times": {"this_property": ["r²SCAN single point with electric field gradients, 2 runs (8 atoms): 28 s (1,080 k-points) and 59 s (2,240 k-points) on 16 vCPUs (AMD EPYC).", "r²SCAN single point (8 atoms, 540 k-points): 21 s on 16 vCPUs (AMD EPYC).", "Together these used 29 vCPU-minutes."]}}